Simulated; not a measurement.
{"formula": "Sr3CeTh2N6", "space_group": "C2/m", "property": "electric field gradients and quadrupole couplings", "method": {"name": "r²SCAN", "program": "dft", "known_error": "In our tests on 74 crystals, 83 quadrupole couplings of various elements lay typically 10% from the measured ones, and within 25% four times in five, though small ones can be far off."}, "notes": ["The gradients are for atoms at rest. Vzz is the tensor's principal value of largest size. A coupling is the size of eQVzz/h, for the isotope's tabulated quadrupole moment Q (Stone, IAEA, INDC(NDS)-0833, 2021). A site's number counts its element's sites in the structure's order.", "Spin–orbit coupling is left out, which can move the gradients at and beside Ce and Th. In our tests it moved some heavy elements' by next to nothing, and Bi's in Bi₂Se₃ by over half.", "We haven't compared a gradient at Th with measurement, so the known error doesn't cover it.", "The remaining notes are on the crystal's structure and ground state.", "The gap in r²SCAN is typically 20 to 30% too narrow, by our tests.", "With spin–orbit coupling a gap in r²SCAN is usually too narrow, so it needn't be nearer the real one than the gap without."], "structure": {"cell": {"a": 6.403, "b": 11.091, "c": 6.419, "beta": 109.4}, "sites": [["Sr", "2a", 0, 0, 0], ["Sr", "4g", 0, 0.3355, 0], ["Ce", "2d", 0, 0.5, 0.5], ["Th", "4h", 0, 0.1668, 0.5], ["N", "4i", 0.2404, 0, 0.7093], ["N", "8j", 0.2343, 0.3354, 0.7095]], "relaxed_in": "r²SCAN", "starting_structure": "a calculated one from the Alexandria database"}, "values": {"sites": {"Sr1": {"Vzz_1e21_V_per_m2": -5.5, "asymmetry": 0.16, "isotope": "87Sr", "quadrupole_coupling_size_MHz": 40.5, "highest_NQR_line_MHz": 6.74}, "Sr2": {"Vzz_1e21_V_per_m2": -5.36, "asymmetry": 0.07, "isotope": "87Sr", "quadrupole_coupling_size_MHz": 39.6, "highest_NQR_line_MHz": 6.59}, "Ce": {"Vzz_1e21_V_per_m2": 14.5, "asymmetry": 0.0}, "Th": {"Vzz_1e21_V_per_m2": 38.1, "asymmetry": 0.01, "isotope": "229Th", "quadrupole_coupling_size_MHz": 2865, "highest_NQR_line_MHz": 859}, "N1": {"Vzz_1e21_V_per_m2": 1.14, "asymmetry": 0.32, "Vzz_axis": "along c", "isotope": "14N", "quadrupole_coupling_size_MHz": 0.564, "highest_NQR_line_MHz": 0.468}, "N2": {"Vzz_1e21_V_per_m2": 1.23, "asymmetry": 0.32, "Vzz_axis": "at 39° to its shortest bond (to Ce)", "isotope": "14N", "quadrupole_coupling_size_MHz": 0.607, "highest_NQR_line_MHz": 0.503}}}, "ground_state": {"method": "r²SCAN", "program": "dft", "energy_above_hull_meV_per_atom": 3, "magnetic_order": "none"}, "notes_on_the_results": {"notes": ["By Löwdin's projections, N1's p orbital along the axis of Vzz holds 1.36 electrons, and the two across it 1.39 each on average; N2's p orbital along the axis of Vzz holds 1.35 electrons, and the two across it 1.39 each on average. These counts move charge from anions to cations, so they compare only between sites with like neighbours, and to about 0.03 electron. In our tests an imbalance of under 0.2 electron followed the gradient poorly."]}, "run_times": {"this_property": ["r²SCAN single point with electric field gradients (12 atoms, 192 k-points): 56 s on 4 vCPUs (Intel Xeon).", "r²SCAN single point (12 atoms, 192 k-points): 41 s on 4 vCPUs (Intel Xeon).", "Together these used 6.5 vCPU-minutes."]}}